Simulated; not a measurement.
{"formula": "K3Cu2HP4O14", "space_group": "P-1", "property": "Bader charges", "method": {"name": "r²SCAN+U (U = 3 eV on Cu), with Bader's analysis of the density", "program": "our DFT code", "known_error": "In our tests on over 100 crystals, our DFT code's and VASP's mean charges of an element differed by 0.01 e in the median, and by about 0.3 e at most, in perchlorates, where our DFT code's match a calculation with all the electrons."}, "notes": ["Sites are numbered by element in the order of the structure's list, and are given only where an element's atoms differ by 0.05 e or more.", "A Bader charge is not an oxidation state: in a salt it's usually smaller, and in an alloy it also counts how the atoms share the space.", "Our own script averages the atoms' charges, and gives any maximum of the density on a bond between two like atoms of a non-metal or metalloid to those atoms.", "The remaining notes are on the crystal's structure and ground state.", "In our tests on ten oxides and oxychlorides of divalent Cu, the gap in r²SCAN with a U missed measured ones by 0.4 eV on average, and was from 1.0 too narrow to 0.4 too wide.", "r²SCAN+U can choose the wrong magnetic order, or give one to a crystal that really has none."], "structure": {"cell": {"a": 5.271, "b": 5.534, "c": 12.726, "alpha": 90.58, "beta": 100.43, "gamma": 117.17}, "sites": [["K", "1a", 0, 0, 0], ["K", "2i", 0.2034, 0.8511, 0.5638], ["Cu", "2i", 0.0273, 0.7716, 0.2802], ["H", "1e", 0.5, 0.5, 0], ["P", "2i", 0.4122, 0.4661, 0.3409], ["P", "2i", 0.4391, 0.7062, 0.1482], ["O", "2i", 0.2353, 0.1162, 0.8101], ["O", "2i", 0.2543, 0.3779, 0.6231], ["O", "2i", 0.2561, 0.8397, 0.1694], ["O", "2i", 0.2692, 0.6345, 0.3733], ["O", "2i", 0.2861, 0.1834, 0.3761], ["O", "2i", 0.3445, 0.4343, 0.2106], ["O", "2i", 0.3645, 0.6023, 0.0292]], "relaxed_in": "r²SCAN+U (U = 3 eV on Cu)", "starting_structure": "a calculated one from the Materials Project"}, "values": {"mean_charges_e": {"K": 0.89, "Cu": 1.33, "H": 0.66, "P": 3.86, "O": -1.53}, "charges_of_unlike_sites_e": {"O1": -1.5, "O2": -1.51, "O3": -1.5, "O4": -1.52, "O5": -1.56, "O6": -1.61, "O7": -1.51}, "mean_basin_volumes_Å3": {"K": 18.9, "Cu": 10.8, "H": 1.1, "P": 2.9, "O": 16.0}}, "ground_state": {"method": "r²SCAN+U", "program": "our DFT code", "energy_above_hull_meV_per_atom": 0, "magnetic_order": "antiferromagnetic"}, "notes_on_the_results": {"notes": ["The basins leave out 2% of the cell, where the density is under 0.001 electrons per bohr³."]}, "run_times": {"this_property": ["Our DFT code, r²SCAN+U single point with Bader charges (48 atoms, 80 k-points, spin-polarised): 3.8 min on 16 vCPUs (AMD EPYC)."]}}